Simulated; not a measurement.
{"formula": "RaEu2F8", "space_group": "C2/m", "property": "Mössbauer parameters", "of": {"nucleus": "151Eu"}, "method": {"name": "r²SCAN", "program": "dft", "known_error": "In our tests its isomer shifts missed 26 measured ones by 1.3 mm/s on average, of a range of 14."}, "notes": ["The parameters are for atoms at rest. Velocities are for the γ ray of 21.54 keV. The coupling is eQVzz, for the ground level's tabulated quadrupole moment Q of +903 mb (Stone, IAEA, INDC(NDS)-0833, 2021).", "The isomer shift is against EuF₃, from the density at the nucleus by a straight line that is fitted to the measured shifts of 26 sites. It spreads the shifts of Eu(II) about half as widely again as they are measured. For Eu(III) it has held only in oxides and a fluoride. Beside Cl and Br, r²SCAN left that ion partly divalent, and its shift 4 mm/s too low. We haven't compared this nucleus's calculated couplings with measured ones.", "Spin–orbit coupling is left out, which can move the gradients at and beside Eu. In our tests it moved some heavy elements' by next to nothing, and Bi's in Bi₂Se₃ by over half.", "The gradients are those of the magnetic state, whose order, uneven filling of the orbitals or slight distortion can give a site a gradient or an asymmetry that the structure's symmetry forbids.", "The line was fitted to shifts from −13.6 to +0.8 mm/s, so one outside that range may be further off.", "The remaining notes are on the crystal's structure and ground state.", "Nearly all the compounds of Ra from which the hull is built are copies of like elements' compounds, so a missing competing phase is likelier than usual.", "r²SCAN puts Eu's filled 4f levels too high, which narrows the gap of a compound of divalent Eu or closes it, and its volume can be 5% too small. It also binds trivalent Eu too weakly, by about 0.6 eV for each Eu atom beyond its usual error, in our test against measurement.", "Beside the open 4f shell of trivalent Ce, Eu or Yb, the gap in r²SCAN usually opens at the 4f levels, and was 4 to 8 times too narrow in our tests on five oxides.", "r²SCAN can choose the wrong magnetic order, or give one to a crystal that really has none."], "caution": "The crystal's structure or ground state is in some doubt; see the notes after the results.", "structure": {"cell": {"a": 7.136, "b": 10.8, "c": 4.38, "beta": 99.27}, "sites": [["Ra", "2a", 0, 0, 0], ["Eu", "4h", 0, 0.3247, 0.5], ["F", "4g", 0, 0.261, 0], ["F", "4i", 0.3901, 0, 0.2265], ["F", "8j", 0.1864, 0.141, 0.5636]], "relaxed_in": "r²SCAN", "starting_structure": "a guess, made by putting other elements into another crystal's structure, with its cell estimated from like compounds, by learned potentials and a fit to DFT's volumes"}, "values": {"sites": {"Eu": {"isomer_shift_mm_per_s": 1.9, "quadrupole_coupling_mm_per_s": null}}}, "ground_state": {"method": "r²SCAN", "program": "dft", "energy_above_hull_meV_per_atom": 0, "magnetic_order": "antiferromagnetic", "kind_of_order_is_decided_in_this_method": false}, "notes_on_the_results": {"notes": ["At Eu the calculation gives a quadrupole coupling eQVzz of +9.82 mm/s, from Vzz = +7.81 at 65° to its shortest bond (to F) and η = 0.02, with Vzz in 10²¹ V/m².", "No quadrupole coupling is given as a value, since the f shell isn't half full, and this calculation can't be relied on for which of its orbitals are filled.", "No hyperfine field is given, since in our tests at Eu and Gd its contact part was 3 to 8 times the whole measured field.", "The remaining notes are on the crystal's structure and ground state.", "Its Eu has a moment of about 6 μB, which marks it as trivalent, or nearly so. The real trivalent ion has no moment in its ground state, since its orbital moment, which is left out here, cancels its spin. r²SCAN also puts its one empty majority-spin 4f level at or just above the Fermi level, which closes any real gap or makes it far too narrow.", "The magnetic order is undecided, since the lowest states are too close to rank with confidence.", "The gap depends on the order: in r²SCAN and on the same k-points, another state, with a net moment of 12.0 μB per formula unit, has a gap that is 0.07 eV narrower."]}, "run_times": {"this_property": ["r²SCAN single point with electric field gradients (11 atoms, 288 k-points, spin-polarised): 1.8 min on 16 vCPUs (Intel Xeon)."]}}